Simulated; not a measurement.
{"material": "amorphous Ga₀.₈Ta₀.₂O₁.₇ on InAs", "family": "amorphous insulators on silicon, germanium and other cubic channels", "design": {"channel": "InAs", "host": "Ga", "guest": "Ta", "share": 0.2, "nitrogen": 0}, "what": "one periodic stack of amorphous Ga₀.₈Ta₀.₂O₁.₇ and InAs(001), with two interfaces", "formula": "Ga51In48Ta13As40O121", "method": "A stack is periodic, with two abrupt interfaces on InAs(001), and has no native oxide, interlayer, hydrogen or fixed charge. Both of the channel's faces end in In. The insulator has just enough extra anions to take the electrons of the faces' cut bonds. The insulator was melted and quenched between the faces by the learned potential PET-MAD, with every mass set to 25 u, under restraints that keep the channel whole, its back bonds free of anions, the anions apart and the film unpolarised. Then r²SCAN relaxed it for up to about eight steps at one k-point, with the channel's inner planes held, and lined up the two sides by the potentials at their atoms. The insulator's edges are medians over 6 cells of the glass alone, which PET-MAD quenched and r²SCAN relaxed. They are from PBE0 with 1/ε∞ of exact exchange, in one snapshot of PET-MAD's zero-point and 300 K vibrations. The channel's edges are HSE06's at r²SCAN's lattice, with the valence edge raised as spin–orbit coupling raises r²SCAN's. The code is our DFT code, but for the channel's lattice and spin–orbit shift and the glass's ε∞, which are VASP's.", "check_against_measurements": {"summary": "This method failed its check, against internal photoemission from one group on 12 channels and photoemission from seven groups on silicon. Between channels, a change in the insulator's conduction edge over the channel's valence edge was 0.68 eV off (root mean square), where 0.5 was allowed and predicting no change gives 0.70. A change of insulator was 0.69 eV off for electrons, against 0.64, and 0.87 for holes, against 0.92. Without silica, both were about twice as far off as predicting no change. Against internal photoemission, the conduction edges of insulators other than silica lay 0.5 eV too low on silicon, on average, and 0.5 eV too high on germanium. Barriers for holes were 0.7 eV too high on average, and Al₂O₃'s and HfO₂'s on silicon 0.9 to 2.3 eV too high. Nine of the alloy channels weren't compared, SiGe among them. The channel's gap, which the barrier for electrons subtracts, is unchecked, as are the density, the permittivity and the bonds.", "properties": {}}, "caveats": ["The potential feels no long-range field, and it sets where the ions near the interface end up, and so the interface's dipole. Melting eight pairs again in r²SCAN moved their mean barriers by up to 0.7 eV, and the standard errors leave that out.", "A stack has a gap if r²SCAN gives it over 0.3 eV at its one k-point. The others are averaged in, and the mean is unsound if they are the majority.", "By our own rule, a cell is partly crystallised if its cations' strongest Bragg peak is over half a perfect crystal's. Glassy ones have 0.15 to 0.4 of it, and some lie between.", "The hybrid's gaps of these glasses can miss those of real films by about 2 eV either way. Silica's is 9.9 eV against a measured 8.9 (Afanas'ev and Stesmans, 2000)."], "this_stack": {"electron_barrier_ev": 2.47, "hole_barrier_ev": 2.775, "r2scan_gap_at_one_k_point_ev": 1.251}, "mean_of_all_stacks": {"electron_barrier_ev": 2.05, "hole_barrier_ev": 3.192, "percent_with_a_gap": 100.0}, "partly_crystallised": false, "strongest_bragg_peak_of_the_cations": 0.16, "mean_atom_of_the_channel_faces": {"bonds_to_insulator_anions": 2.375, "bonds_to_insulator_cations": 0.25, "bonds_along_the_face": 0.0, "share_with_under_four_bonds": 0.0}, "largest_force_left_ev_angstrom": 0.107, "quench_ps": 14.1, "structure_from_learned_potential": {"lattice_angstrom": [[12.219, 0.0, 0.0], [0.0, 12.219, 0.0], [0.0, 0.0, 34.031]], "sites_fractional": [["In", 0.9605, 0.9826, 0.4557], ["In", 0.2699, 0.2766, 0.446], ["In", 0.9797, 0.4968, 0.4432], ["In", 0.2477, 0.776, 0.4499], ["In", 0.4856, 0.975, 0.436], ["In", 0.7602, 0.2725, 0.4356], ["In", 0.5123, 0.5008, 0.4597], ["In", 0.757, 0.7229, 0.4536], ["As", 0.1209, 0.3744, 0.4044], ["As", 0.3699, 0.1268, 0.4024], ["As", 0.1119, 0.8859, 0.4044], ["As", 0.3755, 0.6282, 0.413], ["As", 0.6092, 0.3836, 0.4004], ["As", 0.8762, 0.1203, 0.4032], ["As", 0.6359, 0.8588, 0.4037], ["As", 0.871, 0.6292, 0.3978], ["In", 0.0019, 0.247, 0.3583], ["In", 0.2431, 0.9978, 0.3585], ["In", 0.0041, 0.7536, 0.3582], ["In", 0.2534, 0.506, 0.3621], ["In", 0.499, 0.2488, 0.3575], ["In", 0.747, 0.9961, 0.3585], ["In", 0.4966, 0.7432, 0.3606], ["In", 0.7442, 0.4988, 0.3581], ["As", 0.125, 0.125, 0.3142], ["As", 0.375, 0.375, 0.3142], ["As", 0.125, 0.625, 0.3142], ["As", 0.375, 0.875, 0.3142], ["As", 0.625, 0.125, 0.3142], ["As", 0.875, 0.375, 0.3142], ["As", 0.625, 0.625, 0.3142], ["As", 0.875, 0.875, 0.3142], ["In", 0.0, 0.0, 0.2693], ["In", 0.25, 0.25, 0.2693], ["In", 0.0, 0.5, 0.2693], ["In", 0.25, 0.75, 0.2693], ["In", 0.5, 0.0, 0.2693], ["In", 0.75, 0.25, 0.2693], ["In", 0.5, 0.5, 0.2693], ["In", 0.75, 0.75, 0.2693], ["As", 0.125, 0.375, 0.2244], ["As", 0.375, 0.125, 0.2244], ["As", 0.125, 0.875, 0.2244], ["As", 0.375, 0.625, 0.2244], ["As", 0.625, 0.375, 0.2244], ["As", 0.875, 0.125, 0.2244], ["As", 0.625, 0.875, 0.2244], ["As", 0.875, 0.625, 0.2244], ["In", 0.0, 0.25, 0.1795], ["In", 0.25, 0.0, 0.1795], ["In", 0.0, 0.75, 0.1795], ["In", 0.25, 0.5, 0.1795], ["In", 0.5, 0.25, 0.1795], ["In", 0.75, 0.0, 0.1795], ["In", 0.5, 0.75, 0.1795], ["In", 0.75, 0.5, 0.1795], ["As", 0.125, 0.125, 0.1346], ["As", 0.375, 0.375, 0.1346], ["As", 0.125, 0.625, 0.1346], ["As", 0.375, 0.875, 0.1346], ["As", 0.625, 0.125, 0.1346], ["As", 0.875, 0.375, 0.1346], ["As", 0.625, 0.625, 0.1346], ["As", 0.875, 0.875, 0.1346], ["In", 0.9944, 0.0068, 0.0881], ["In", 0.2527, 0.2485, 0.089], ["In", 1.0, 0.5008, 0.0906], ["In", 0.2488, 0.7536, 0.0892], ["In", 0.4982, 0.9997, 0.0914], ["In", 0.7571, 0.2442, 0.0878], ["In", 0.5054, 0.4936, 0.0888], ["In", 0.7453, 0.7545, 0.091], ["As", 0.1288, 0.3802, 0.0456], ["As", 0.3804, 0.1227, 0.0451], ["As", 0.1319, 0.8929, 0.0452], ["As", 0.3761, 0.6208, 0.0463], ["As", 0.6375, 0.3739, 0.0419], ["As", 0.8685, 0.1164, 0.036], ["As", 0.6263, 0.8825, 0.0465], ["As", 0.8727, 0.6302, 0.0481], ["In", 0.9954, 0.2672, 0.0015], ["In", 0.2541, 0.0165, 0.9951], ["In", 0.0145, 0.7469, 0.0103], ["In", 0.2371, 0.5197, 0.0007], ["In", 0.546, 0.2067, 0.0047], ["In", 0.729, 0.9855, 0.9874], ["In", 0.4801, 0.7729, 0.0078], ["In", 0.7687, 0.5007, 0.9994], ["Ga", 0.104, 0.5402, 0.7331], ["Ga", 0.0613, 0.6902, 0.6656], ["O", 0.2254, 0.7367, 0.9128], ["O", 0.7431, 0.9067, 0.5763], ["O", 0.6251, 0.6675, 0.6965], ["O", 0.4672, 0.6036, 0.6103], ["O", 0.2155, 0.9909, 0.856], ["Ga", 0.7522, 0.4211, 0.6221], ["O", 0.9319, 0.3196, 0.7014], ["O", 0.0054, 0.1675, 0.6401], ["Ga", 0.8764, 0.2209, 0.6622], ["Ta", 0.5147, 0.1021, 0.8122], ["O", 0.9034, 0.4133, 0.9768], ["O", 0.8842, 0.7537, 0.6038], ["O", 0.1562, 0.9082, 0.7339], ["Ta", 0.5086, 0.5132, 0.5707], ["O", 0.9915, 0.8544, 0.8724], ["Ga", 0.8975, 0.8508, 0.9196], ["Ga", 0.6445, 0.6068, 0.8286], ["O", 0.2896, 0.4628, 0.9463], ["Ta", 0.4355, 0.0481, 0.6656], ["O", 0.0928, 0.4077, 0.7612], ["O", 0.8821, 0.4855, 0.7493], ["Ga", 0.7425, 0.471, 0.4976], ["O", 0.7705, 0.8225, 0.6663], ["O", 0.1849, 0.8897, 0.5739], ["Ga", 0.4086, 0.5754, 0.8131], ["Ga", 0.099, 0.0919, 0.6735], ["Ta", 0.7146, 0.7965, 0.7207], ["O", 0.5893, 0.8401, 0.7471], ["O", 0.4734, 0.7156, 0.823], ["O", 0.0355, 0.6518, 0.7595], ["O", 0.6209, 0.6848, 0.8755], ["O", 0.226, 0.1008, 0.6402], ["Ga", 0.9574, 0.3294, 0.763], ["Ga", 0.5007, 0.6671, 0.6586], ["O", 0.0259, 0.5494, 0.6841], ["Ga", 0.431, 0.9339, 0.5193], ["Ga", 0.5025, 0.8837, 0.6038], ["Ga", 0.0337, 0.8199, 0.5948], ["Ta", 0.2995, 0.1781, 0.7476], ["Ga", 0.1085, 0.1841, 0.526], ["O", 0.4408, 0.5664, 0.7604], ["O", 0.4755, 0.366, 0.8922], ["Ga", 0.7327, 0.0482, 0.597], ["O", 0.3343, 0.3333, 0.7371], ["O", 0.2402, 0.2459, 0.5081], ["O", 0.6144, 0.4056, 0.7388], ["Ga", 0.8208, 0.4038, 0.8424], ["Ga", 0.9256, 0.8422, 0.8222], ["Ga", 0.7336, 0.3333, 0.7211], ["O", 0.713, 0.7975, 0.5069], ["O", 0.803, 0.2841, 0.7656], ["O", 0.0039, 0.2803, 0.5381], ["Ta", 0.738, 0.996, 0.867], ["Ga", 0.1014, 0.6838, 0.9321], ["O", 0.2656, 0.2338, 0.91], ["O", 0.3763, 0.9408, 0.6253], ["O", 0.7978, 0.0453, 0.6485], ["O", 0.2885, 0.4946, 0.8185], ["O", 0.645, 0.6275, 0.7747], ["O", 0.3806, 0.1118, 0.8524], ["O", 0.0192, 0.0292, 0.8208], ["O", 0.7895, 0.5482, 0.826], ["O", 0.1091, 0.1989, 0.8587], ["Ga", 0.3418, 0.0007, 0.8851], ["Ga", 0.5489, 0.3594, 0.8455], ["O", 0.8657, 0.1099, 0.5737], ["Ga", 0.3117, 0.8352, 0.9354], ["O", 0.1341, 0.1628, 0.9759], ["Ga", 0.833, 0.8851, 0.5284], ["O", 0.1464, 0.8178, 0.4977], ["O", 0.0804, 0.6151, 0.4659], ["O", 0.2085, 0.067, 0.7833], ["O", 0.2835, 0.3781, 0.6537], ["O", 0.9751, 0.9075, 0.5522], ["O", 0.4315, 0.2861, 0.9699], ["O", 0.5214, 0.6181, 0.5293], ["O", 0.6962, 0.3221, 0.84], ["Ga", 0.4816, 0.8233, 0.7832], ["O", 0.498, 0.2539, 0.8142], ["O", 0.8189, 0.7268, 0.7497], ["Ta", 0.867, 0.626, 0.5698], ["O", 0.79, 0.9043, 0.8277], ["Ga", 0.3677, 0.3242, 0.5232], ["Ga", 0.8943, 0.6152, 0.8714], ["Ga", 0.9572, 0.4463, 0.9278], ["O", 0.4155, 0.0928, 0.767], ["O", 0.0273, 0.3105, 0.9271], ["O", 0.1073, 0.7111, 0.6179], ["O", 0.0172, 0.5777, 0.9069], ["O", 0.3746, 0.0356, 0.5548], ["O", 0.74, 0.2077, 0.6906], ["O", 0.8315, 0.9891, 0.9104], ["O", 0.8277, 0.7254, 0.8986], ["Ga", 0.0517, 0.7905, 0.7379], ["O", 0.0009, 0.6772, 0.5479], ["O", 0.6682, 0.5773, 0.4637], ["O", 0.8275, 0.5779, 0.5192], ["O", 0.3766, 0.1751, 0.6931], ["O", 0.7618, 0.4434, 0.6769], ["O", 0.6223, 0.4347, 0.5965], ["O", 0.7077, 0.676, 0.5775], ["Ga", 0.2581, 0.0078, 0.5944], ["O", 0.6283, 0.1044, 0.9692], ["O", 0.166, 0.1405, 0.719], ["Ta", 0.5695, 0.5506, 0.7343], ["O", 0.4105, 0.8692, 0.8944], ["O", 0.5944, 0.4253, 0.5116], ["O", 0.843, 0.403, 0.4631], ["Ga", 0.9933, 0.0644, 0.5972], ["O", 0.7803, 0.9472, 0.7213], ["O", 0.9883, 0.8848, 0.7746], ["Ga", 0.5255, 0.8195, 0.8635], ["O", 0.8253, 0.2899, 0.6163], ["O", 0.9735, 0.794, 0.691], ["O", 0.002, 0.1772, 0.7721], ["O", 0.7139, 0.5978, 0.954], ["O", 0.0413, 0.058, 0.9123], ["O", 0.8119, 0.0066, 0.496], ["O", 0.6669, 0.2039, 0.481], ["O", 0.7698, 0.8364, 0.9589], ["O", 0.3707, 0.8873, 0.4732], ["O", 0.4242, 0.17, 0.622], ["Ga", 0.2339, 0.1399, 0.8326], ["O", 0.5353, 0.5029, 0.8324], ["Ta", 0.1164, 0.1881, 0.9206], ["O", 0.5037, 0.8376, 0.5524], ["O", 0.0822, 0.0549, 0.494], ["O", 0.5804, 0.7849, 0.6307], ["O", 0.4849, 0.2396, 0.5401], ["O", 0.5663, 0.0324, 0.6907], ["Ta", 0.2923, 0.8207, 0.7125], ["Ga", 0.3073, 0.2381, 0.6478], ["Ga", 0.6123, 0.7329, 0.5385], ["Ga", 0.889, 0.6152, 0.7784], ["Ga", 0.9757, 0.1802, 0.829], ["O", 0.0053, 0.9444, 0.6306], ["Ga", 0.9009, 0.9245, 0.6754], ["O", 0.4696, 0.5262, 0.6864], ["O", 0.3418, 0.8531, 0.9874], ["O", 0.8298, 0.133, 0.8407], ["O", 0.991, 0.0283, 0.7064], ["Ga", 0.8752, 0.2625, 0.5632], ["O", 0.3489, 0.7982, 0.7613], ["O", 0.0066, 0.7965, 0.9514], ["Ta", 0.3649, 0.3419, 0.9275], ["O", 0.5053, 0.9285, 0.8211], ["O", 0.3872, 0.3783, 0.4729], ["O", 0.6162, 0.0908, 0.858], ["O", 0.6431, 0.1125, 0.7804], ["O", 0.3899, 0.7499, 0.6795], ["Ga", 0.1145, 0.9398, 0.529], ["O", 0.2715, 0.9938, 0.9342], ["Ga", 0.4941, 0.1236, 0.5755], ["O", 0.7672, 0.3411, 0.539], ["Ga", 0.7381, 0.2048, 0.8054], ["Ga", 0.7336, 0.7922, 0.6153], ["O", 0.9397, 0.3332, 0.8221], ["O", 0.2579, 0.2571, 0.796], ["O", 0.1723, 0.7192, 0.7032], ["O", 0.126, 0.09, 0.5693], ["O", 0.5461, 0.7537, 0.9526], ["Ga", 0.0745, 0.9761, 0.8688], ["O", 0.8662, 0.5095, 0.6043], ["O", 0.3468, 0.9643, 0.6996], ["O", 0.5462, 0.0057, 0.4935], ["Ga", 0.0289, 0.7206, 0.4973], ["Ga", 0.7112, 0.0599, 0.6957], ["O", 0.645, 0.8842, 0.8905], ["Ga", 0.2467, 0.4097, 0.7772], ["O", 0.5685, 0.0228, 0.6118], ["O", 0.9322, 0.6896, 0.8248], ["Ta", 0.0678, 0.0307, 0.7623], ["Ga", 0.6305, 0.2817, 0.5275], ["O", 0.8521, 0.4682, 0.8901], ["O", 0.2496, 0.5215, 0.7309], ["O", 0.1162, 0.6267, 0.983], ["Ta", 0.6804, 0.7279, 0.9286], ["O", 0.3831, 0.4332, 0.5593], ["Ga", 0.679, 0.0683, 0.5038], ["Ga", 0.9035, 0.4692, 0.6948], ["O", 0.6523, 0.1277, 0.556], ["O", 0.9143, 0.8182, 0.4807], ["Ga", 0.3401, 0.4473, 0.697]]}, "structure_after_r2scan": {"lattice_angstrom": [[12.219, 0.0, 0.0], [0.0, 12.219, 0.0], [0.0, 0.0, 34.031]], "sites_fractional": [["In", 0.9589, 0.9815, 0.4569], ["In", 0.2689, 0.2748, 0.4476], ["In", 0.979, 0.4937, 0.4456], ["In", 0.2426, 0.7732, 0.4509], ["In", 0.4827, 0.9727, 0.437], ["In", 0.7574, 0.2697, 0.4375], ["In", 0.5123, 0.4997, 0.4625], ["In", 0.7523, 0.7207, 0.4538], ["As", 0.1203, 0.3732, 0.4056], ["As", 0.3687, 0.126, 0.4036], ["As", 0.1099, 0.8854, 0.405], ["As", 0.3741, 0.6261, 0.4146], ["As", 0.6081, 0.3833, 0.4021], ["As", 0.8746, 0.1192, 0.4044], ["As", 0.6341, 0.8576, 0.4044], ["As", 0.8711, 0.6262, 0.3995], ["In", 0.0006, 0.246, 0.3591], ["In", 0.2423, 0.9971, 0.3591], ["In", 0.0026, 0.7521, 0.3589], ["In", 0.253, 0.5052, 0.3627], ["In", 0.4987, 0.2482, 0.3584], ["In", 0.746, 0.9955, 0.359], ["In", 0.4946, 0.7412, 0.3612], ["In", 0.7433, 0.4975, 0.3588], ["As", 0.125, 0.125, 0.3142], ["As", 0.375, 0.375, 0.3142], ["As", 0.125, 0.625, 0.3142], ["As", 0.375, 0.875, 0.3142], ["As", 0.625, 0.125, 0.3142], ["As", 0.875, 0.375, 0.3142], ["As", 0.625, 0.625, 0.3142], ["As", 0.875, 0.875, 0.3142], ["In", 0.0, 0.0, 0.2693], ["In", 0.25, 0.25, 0.2693], ["In", 0.0, 0.5, 0.2693], ["In", 0.25, 0.75, 0.2693], ["In", 0.5, 0.0, 0.2693], ["In", 0.75, 0.25, 0.2693], ["In", 0.5, 0.5, 0.2693], ["In", 0.75, 0.75, 0.2693], ["As", 0.125, 0.375, 0.2244], ["As", 0.375, 0.125, 0.2244], ["As", 0.125, 0.875, 0.2244], ["As", 0.375, 0.625, 0.2244], ["As", 0.625, 0.375, 0.2244], ["As", 0.875, 0.125, 0.2244], ["As", 0.625, 0.875, 0.2244], ["As", 0.875, 0.625, 0.2244], ["In", 0.0, 0.25, 0.1795], ["In", 0.25, 0.0, 0.1795], ["In", 0.0, 0.75, 0.1795], ["In", 0.25, 0.5, 0.1795], ["In", 0.5, 0.25, 0.1795], ["In", 0.75, 0.0, 0.1795], ["In", 0.5, 0.75, 0.1795], ["In", 0.75, 0.5, 0.1795], ["As", 0.125, 0.125, 0.1346], ["As", 0.375, 0.375, 0.1346], ["As", 0.125, 0.625, 0.1346], ["As", 0.375, 0.875, 0.1346], ["As", 0.625, 0.125, 0.1346], ["As", 0.875, 0.375, 0.1346], ["As", 0.625, 0.625, 0.1346], ["As", 0.875, 0.875, 0.1346], ["In", 0.9955, 0.0059, 0.0876], ["In", 0.2543, 0.247, 0.0891], ["In", 0.0008, 0.4995, 0.0903], ["In", 0.252, 0.7512, 0.089], ["In", 0.5012, 0.9972, 0.0905], ["In", 0.7585, 0.243, 0.0873], ["In", 0.5069, 0.4922, 0.0891], ["In", 0.7452, 0.7549, 0.0905], ["As", 0.1318, 0.3791, 0.0455], ["As", 0.3827, 0.1226, 0.045], ["As", 0.1358, 0.8922, 0.0456], ["As", 0.3827, 0.6217, 0.0459], ["As", 0.6375, 0.3721, 0.0418], ["As", 0.8707, 0.1157, 0.0347], ["As", 0.6369, 0.8893, 0.0447], ["As", 0.8713, 0.6276, 0.048], ["In", 0.9998, 0.2656, 0.0011], ["In", 0.2582, 0.0138, 0.9951], ["In", 0.016, 0.7449, 0.0124], ["In", 0.2426, 0.5184, 0.0015], ["In", 0.5492, 0.2032, 0.0044], ["In", 0.7383, 0.987, 0.9808], ["In", 0.4909, 0.7744, 0.0083], ["In", 0.77, 0.4963, 0.9991], ["Ga", 0.1065, 0.5321, 0.7345], ["Ga", 0.0626, 0.6814, 0.667], ["O", 0.2339, 0.731, 0.9166], ["O", 0.7361, 0.8977, 0.5768], ["O", 0.621, 0.651, 0.6964], ["O", 0.4685, 0.5993, 0.6108], ["O", 0.2178, 0.987, 0.8569], ["Ga", 0.7531, 0.4186, 0.6248], ["O", 0.9435, 0.3181, 0.7032], ["O", 0.0023, 0.154, 0.6418], ["Ga", 0.8881, 0.2258, 0.6646], ["Ta", 0.5183, 0.0964, 0.812], ["O", 0.9059, 0.411, 0.9771], ["O", 0.8827, 0.7558, 0.6063], ["O", 0.1564, 0.902, 0.7328], ["Ta", 0.5112, 0.5077, 0.5714], ["O", 0.9934, 0.8535, 0.8749], ["Ga", 0.8998, 0.8456, 0.9216], ["Ga", 0.648, 0.6054, 0.8253], ["O", 0.2916, 0.4593, 0.947], ["Ta", 0.4376, 0.0407, 0.6658], ["O", 0.0961, 0.4014, 0.7635], ["O", 0.8887, 0.4794, 0.7518], ["Ga", 0.7433, 0.4656, 0.5005], ["O", 0.7705, 0.7894, 0.6709], ["O", 0.18, 0.8806, 0.5753], ["Ga", 0.4112, 0.5682, 0.8137], ["Ga", 0.092, 0.0652, 0.6732], ["Ta", 0.7106, 0.7742, 0.7242], ["O", 0.5832, 0.8333, 0.7455], ["O", 0.4757, 0.7092, 0.8228], ["O", 0.0417, 0.6441, 0.7619], ["O", 0.628, 0.6825, 0.8733], ["O", 0.2201, 0.0863, 0.6406], ["Ga", 0.9607, 0.3239, 0.7637], ["Ga", 0.5007, 0.6586, 0.6592], ["O", 0.026, 0.5424, 0.6861], ["Ga", 0.4287, 0.926, 0.5197], ["Ga", 0.4983, 0.8749, 0.6046], ["Ga", 0.036, 0.8121, 0.5955], ["Ta", 0.2981, 0.1657, 0.7469], ["Ga", 0.1061, 0.1803, 0.5275], ["O", 0.4401, 0.5573, 0.7608], ["O", 0.4791, 0.3675, 0.8919], ["Ga", 0.7258, 0.0369, 0.5987], ["O", 0.3324, 0.3216, 0.7368], ["O", 0.2368, 0.2444, 0.5097], ["O", 0.6099, 0.3895, 0.7403], ["Ga", 0.8244, 0.4037, 0.8415], ["Ga", 0.9305, 0.8365, 0.8244], ["Ga", 0.7286, 0.3176, 0.7219], ["O", 0.7139, 0.7902, 0.5084], ["O", 0.8051, 0.2777, 0.7658], ["O", 0.9998, 0.2728, 0.5406], ["Ta", 0.7424, 0.9942, 0.8691], ["Ga", 0.108, 0.6823, 0.9352], ["O", 0.2717, 0.2294, 0.9109], ["O", 0.3729, 0.93, 0.6266], ["O", 0.7876, 0.0089, 0.6493], ["O", 0.2941, 0.4832, 0.8192], ["O", 0.6454, 0.6265, 0.7704], ["O", 0.385, 0.105, 0.8518], ["O", 0.0207, 0.0245, 0.8219], ["O", 0.7912, 0.5448, 0.8234], ["O", 0.1138, 0.195, 0.8594], ["Ga", 0.3457, 0.9949, 0.8849], ["Ga", 0.5538, 0.3563, 0.8458], ["O", 0.8575, 0.1042, 0.578], ["Ga", 0.3223, 0.8318, 0.9367], ["O", 0.1408, 0.1593, 0.9762], ["Ga", 0.8305, 0.8824, 0.5296], ["O", 0.1421, 0.8199, 0.4988], ["O", 0.0782, 0.6139, 0.4685], ["O", 0.2107, 0.0579, 0.7835], ["O", 0.2768, 0.3645, 0.6535], ["O", 0.9706, 0.9133, 0.556], ["O", 0.4375, 0.2864, 0.9698], ["O", 0.5222, 0.6139, 0.5302], ["O", 0.7014, 0.3187, 0.8412], ["Ga", 0.4796, 0.8173, 0.783], ["O", 0.5041, 0.248, 0.8154], ["O", 0.8256, 0.7218, 0.7539], ["Ta", 0.8653, 0.6245, 0.5736], ["O", 0.7959, 0.9009, 0.8307], ["Ga", 0.3649, 0.3219, 0.5249], ["Ga", 0.9058, 0.6133, 0.8738], ["Ga", 0.9625, 0.444, 0.9286], ["O", 0.4187, 0.0875, 0.7672], ["O", 0.0331, 0.3087, 0.9288], ["O", 0.1054, 0.7002, 0.6189], ["O", 0.0244, 0.5764, 0.9099], ["O", 0.3705, 0.0256, 0.5555], ["O", 0.753, 0.1927, 0.6912], ["O", 0.8285, 0.9877, 0.9158], ["O", 0.8326, 0.7211, 0.8996], ["Ga", 0.056, 0.7818, 0.7395], ["O", 0.9961, 0.6871, 0.5504], ["O", 0.6701, 0.5728, 0.4668], ["O", 0.8316, 0.5662, 0.5241], ["O", 0.3731, 0.1658, 0.6926], ["O", 0.7613, 0.4317, 0.6805], ["O", 0.6236, 0.4316, 0.5992], ["O", 0.7073, 0.6709, 0.5797], ["Ga", 0.2564, 0.9967, 0.5959], ["O", 0.6309, 0.1049, 0.9674], ["O", 0.1639, 0.1247, 0.7182], ["Ta", 0.5647, 0.5345, 0.7335], ["O", 0.4159, 0.8642, 0.894], ["O", 0.5935, 0.4214, 0.5146], ["O", 0.8422, 0.3984, 0.4654], ["Ga", 0.9877, 0.0512, 0.5978], ["O", 0.7766, 0.9288, 0.7224], ["O", 0.9966, 0.8759, 0.7773], ["Ga", 0.5313, 0.8153, 0.8632], ["O", 0.832, 0.2911, 0.619], ["O", 0.9757, 0.7843, 0.6932], ["O", 0.0055, 0.1717, 0.7731], ["O", 0.7153, 0.5887, 0.9522], ["O", 0.043, 0.0577, 0.9134], ["O", 0.8086, 0.0051, 0.4981], ["O", 0.6619, 0.1998, 0.4824], ["O", 0.771, 0.8257, 0.9597], ["O", 0.3691, 0.8812, 0.4733], ["O", 0.4163, 0.1601, 0.6218], ["Ga", 0.2374, 0.1336, 0.8326], ["O", 0.5423, 0.4986, 0.8304], ["Ta", 0.1219, 0.1862, 0.9211], ["O", 0.5014, 0.8307, 0.5532], ["O", 0.0792, 0.0538, 0.4948], ["O", 0.5791, 0.7816, 0.6329], ["O", 0.4803, 0.2342, 0.5414], ["O", 0.5663, 0.0377, 0.6925], ["Ta", 0.2939, 0.8138, 0.7135], ["Ga", 0.2965, 0.2234, 0.648], ["Ga", 0.6128, 0.7288, 0.5403], ["Ga", 0.8952, 0.6091, 0.781], ["Ga", 0.9794, 0.1758, 0.8298], ["O", 0.0138, 0.9394, 0.6349], ["Ga", 0.895, 0.9087, 0.6792], ["O", 0.467, 0.5115, 0.6863], ["O", 0.3516, 0.8537, 0.9886], ["O", 0.833, 0.1284, 0.8429], ["O", 0.9837, 0.017, 0.7095], ["Ga", 0.872, 0.2549, 0.5659], ["O", 0.3445, 0.792, 0.7632], ["O", 0.0107, 0.7945, 0.9533], ["Ta", 0.3693, 0.3409, 0.9275], ["O", 0.5101, 0.9222, 0.8207], ["O", 0.3857, 0.3769, 0.4747], ["O", 0.6191, 0.0831, 0.8587], ["O", 0.6489, 0.1075, 0.7815], ["O", 0.3921, 0.7392, 0.6819], ["Ga", 0.1107, 0.9404, 0.531], ["O", 0.2786, 0.9884, 0.9344], ["Ga", 0.4884, 0.1158, 0.5758], ["O", 0.7639, 0.3316, 0.5413], ["Ga", 0.7423, 0.2008, 0.807], ["Ga", 0.7319, 0.7884, 0.6187], ["O", 0.9414, 0.3274, 0.8224], ["O", 0.2592, 0.2474, 0.7956], ["O", 0.1744, 0.711, 0.7041], ["O", 0.1225, 0.0813, 0.5696], ["O", 0.5482, 0.7457, 0.952], ["Ga", 0.0772, 0.9745, 0.8704], ["O", 0.8657, 0.5133, 0.6104], ["O", 0.3517, 0.956, 0.7008], ["O", 0.5433, 0.9995, 0.4945], ["Ga", 0.0265, 0.7209, 0.499], ["Ga", 0.7136, 0.0456, 0.6967], ["O", 0.649, 0.8806, 0.8916], ["Ga", 0.2496, 0.3996, 0.7776], ["O", 0.5622, 0.0153, 0.6138], ["O", 0.9412, 0.6842, 0.8275], ["Ta", 0.0678, 0.0237, 0.7629], ["Ga", 0.6264, 0.2758, 0.5291], ["O", 0.8628, 0.4674, 0.8888], ["O", 0.2516, 0.5115, 0.7308], ["O", 0.1192, 0.6252, 0.986], ["Ta", 0.6828, 0.7203, 0.9278], ["O", 0.3846, 0.4297, 0.5611], ["Ga", 0.6748, 0.0643, 0.5052], ["Ga", 0.9029, 0.465, 0.6976], ["O", 0.6458, 0.1196, 0.5576], ["O", 0.9136, 0.8196, 0.4828], ["Ga", 0.336, 0.4331, 0.6962]]}, "definitions": "The barrier for holes is the channel's valence edge less the insulator's, and that for electrons is the insulator's conduction edge less the channel's. By our own rule, the glass's valence edge passes over one filled level for every 20 anions, which in oxides usually puts it 0.2 to 0.7 eV under the highest, and with nitrogen can put it further. Its conduction edge passes over up to as many empty levels that are spread over fewer than ten atoms.", "run_times": ["r²SCAN and HSE06 on the channel's crystal in our DFT code (8 atoms): 52 s on 16 vCPUs (AMD EPYC).", "melt, quench and vibrations of the glass with PET-MAD, 6 runs (119 atoms): 1,304 to 4,100 s each on 4 vCPUs (AMD EPYC, Intel Xeon).", "r²SCAN relaxation of the glass in our DFT code, 6 runs (119 atoms): 457 to 924 s each on 16 vCPUs (AMD EPYC, Intel Xeon).", "levels of the glass in our DFT code, once with HSE06 and twice with dielectric-dependent PBE0, 6 runs (119 atoms): 410 to 1,255 s each on 16 vCPUs (AMD EPYC, Intel Xeon).", "melt and quench of the insulator on the channel with PET-MAD, 10 runs (273 atoms): 651 to 1,798 s each on 16 vCPUs (AMD EPYC, Intel Xeon).", "r²SCAN relaxation of the stack in our DFT code, 10 runs (273 atoms): 315 to 764 s each on 16 vCPUs (AMD EPYC, Intel Xeon)."]}